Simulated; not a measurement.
{"formula": "LiDyRhSb", "space_group": "F-43m", "property": "refractive index and optical absorption", "method": {"name": "r²SCAN by independent particles, moved to HSE06's gap, without excitons, local fields, phonons or spin–orbit coupling", "program": "our DFT code", "known_error": "We have no test with 4f electrons held in the core, and in our tests on 54 other crystals with direct gaps over 1.2 eV, it missed the refractive index measured below the gap by 3% on average."}, "notes": ["The 4f electrons of Dy are held in the core, so every transition from or to them is missing, and the real crystal can absorb light below these onsets.", "The onsets share the error of HSE06's gap. In our tests on 13 compounds of Ru, Rh or Os without moments, to which it gave under 2.3 eV, HSE06's gap was always wider than the measured one, by 0.35 eV on average.", "Coordinates of k are in the reciprocal axes of the conventional cell.", "The remaining notes are on the crystal's structure and ground state.", "Dy is calculated as trivalent, with its 4f electrons held in the core, so their moment and levels are left out. Its PAW file is pslibrary's, regenerated with an added f projector that was set by agreement with VASP.", "The ground state's values with spin–orbit coupling are our DFT code's without it, plus the changes that VASP finds in r²SCAN, since our DFT code can't add it with our PAW files that hold 4f electrons in the core."], "caution": "Some of these results are doubtful; see the notes after them.", "structure": {"cell": {"a": 6.601}, "sites": [["Li", "4a", 0, 0, 0], ["Dy", "4c", 0.25, 0.25, 0.25], ["Rh", "4b", 0.5, 0.5, 0.5], ["Sb", "4d", 0.75, 0.75, 0.75]], "relaxed_in": "r²SCAN", "starting_structure": "a calculated one from the Alexandria database"}, "values": {"refractive_index_at_long_wavelengths": 4.1, "electronic_permittivity": 16.8, "refractive_index_at_589_nm": 4.34, "abbe_number": null, "onset_of_direct_absorption_at_1_per_μm_eV": 1.35, "onset_above_band_gap_eV": 0.3, "onset_of_direct_absorption_at_10_per_μm_eV": 1.39, "direct_absorption_at_589_nm_per_μm": 33, "efficiency_of_an_ideal_solar_cell_0.5_μm_thick_by_direct_absorption_percent": 23.9}, "ground_state": {"method": "r²SCAN", "program": "our DFT code", "energy_above_hull_meV_per_atom": 25, "magnetic_order_without_4f_moments": "none"}, "notes_on_the_results": {"notes": ["Every transition is moved up by 0.15 eV, which makes the least direct gap 1.35 eV, as in HSE06. The band gap in HSE06 is 1.05 eV, and without phonons nothing is absorbed between the two.", "The transition across r²SCAN's least direct gap, at a point near k = (0.19, 0.09, 0), is allowed: its Kane energy 2|p|²/m is 2.04 eV, as a mean over polarisations.", "Up to 8 eV, the mean ε₂, smoothed by 0.1 eV, has peaks of 23 at 2.8 eV, 21 at 4.1 eV and 16 at 5.3 eV.", "Light of 589 nm lies above the direct gap, so the index there is the real part of a complex one, which we haven't tested and which can change fast with the wavelength. The index doesn't rise from 656 nm to 486, where it is 4.50 and 4.49, so it has no Abbe number.", "Sunlight (AM1.5G) offers 45.6 mA/cm² above the band gap of 1.05 eV, of which a film 500 nm thick on a mirror, with no reflection at its front, absorbs 34.5 by direct transitions. With only the radiative loss of a perfect absorber with that gap, a film's efficiency would be 23.9%.", "The remaining notes are on the crystal's structure and ground state.", "Without spin–orbit coupling, a narrow gap in r²SCAN of a compound of Sb, Te, Hg or Tl can be too wide as well as too narrow."]}, "run_times": {"this_property": ["Our DFT code, HSE06 single point with band energies (4 atoms, 6×6×6 k-mesh, bands at 3 k-points): 28 s on 16 vCPUs (Intel Xeon).", "Our DFT code, r²SCAN single point with independent-particle optics (4 atoms, 432 k-points, 49 bands, k·p interpolation between the k-points): 39 s on 4 vCPUs (Intel Xeon).", "Our DFT code, r²SCAN single point with independent-particle optics (4 atoms, 432 k-points, 1 k-point for the optics, 17 empty bands): 15 s on 4 vCPUs (Intel Xeon).", "Together these used 11 vCPU-minutes."]}}